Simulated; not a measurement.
{"formula": "KLiSn", "space_group": "I4/mmm", "property": "orbital make-up of the electronic states", "method": {"name": "r²SCAN, with Löwdin's projections of the states", "program": "our DFT code", "known_error": "In our tests on 61 crystals, our DFT code and VASP agreed within 0.05 eV on a centre and 1 point on a share nine times in ten, but another choice of orbitals often changes a share by 10 to 60% of itself, and typically moves a centre by 0.1 eV, or by 0.3 for an early metal's d and 0.7 for a metal's p."}, "notes": ["Our DFT code projects the states on free atoms' orbitals, made orthogonal by Löwdin's method, and our own script averages over energy, so counts and shares are approximate.", "A shell's centre is the mean energy of the middle 80% of its filled states, over all its element's atoms, and its marks are the means around their 10% and 90% points. Its count includes its share of the bonds, so a formally empty shell has one too.", "Energies are from the Fermi level, and states are counted down to −17 eV. A shell may have gaps between its marks, so its centre is a mean and needn't be a level. Weight in a distant band can pull a mark far out, and the centre too.", "Densities of states are of both spins, and are converged to about 5%, except beside narrow peaks and in dips. Those at the Fermi level are averaged over about 0.1 eV, so beside a steep edge they take in its tail.", "The empty d shell of K isn't projected on, though those of Ca, Sr and Ba are. So the other atoms' figures take in part of that weight, and can read up to about a fifth higher than they would beside one of those three.", "The rest of the states lies in shells that aren't named, such as most elements' outer s, or in no orbital, as between the atoms. Most metals' empty p shells aren't projected on, so their neighbours' counts and shares take in part of that weight.", "These states are calculated without spin–orbit coupling, which would split Sn 5p."], "values": {"filled_shells": {"K 3p": {"electrons_per_atom": 6.0, "centre_eV": -15.29, "lower_mark_eV": -15.4, "upper_mark_eV": -15.2}, "Sn 5s": {"electrons_per_atom": 1.6, "centre_eV": -6.78, "lower_mark_eV": -8.2, "upper_mark_eV": -4.6}, "Sn 5p": {"electrons_per_atom": 3.5, "centre_eV": -1.43, "lower_mark_eV": -3.3, "upper_mark_eV": -0.5}}, "states_at_the_fermi_level_per_eV_per_atom": 0.22, "mean_states_per_eV_per_atom_in_ranges_from_the_fermi_level": {"−1.5 to 0 eV": 0.52, "−0.3 to 0 eV": 0.24, "0 to 0.3 eV": 0.22, "0 to 1.5 eV": 0.3}, "shares_at_the_fermi_level_percent": {"Sn 5p": 85, "Sn 5s": 2, "the rest": 13}, "states_at_the_fermi_level_per_eV_per_atom_of_its_element": {"Sn 5s": 0.015, "Sn 5p": 0.57}}, "structure": {"cell": {"a": 4.995, "c": 15.791}, "sites": [["K", "4e", 0, 0, 0.1766], ["Li", "4c", 0, 0.5, 0], ["Sn", "4e", 0, 0, 0.4098]], "relaxed_in": "r²SCAN", "starting_structure": "a calculated one from the Alexandria database"}, "ground_state": {"method": "r²SCAN", "program": "our DFT code", "energy_above_hull_meV_per_atom": 10, "magnetic_order": "none"}, "notes_on_the_results": {"notes": ["Within 1.5 eV of the Fermi level the density of states, per eV and atom and averaged over about 0.1 eV, is highest (1.14) at −1.35 eV. It stays above half of that from −1.68 to −1.12 eV, which reaches beyond those 1.5 eV. Within 1.5 eV of the Fermi level it is lowest (0.20) at +0.35 eV."]}, "run_times": {"this_property": ["Our DFT code, r²SCAN single point with density of states (6 atoms, 8×8×8 k-mesh, 14×14×14 k-mesh for the density of states): 13 s on 16 vCPUs (Intel Xeon)."]}}